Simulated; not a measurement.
{"formula": "GaRuO4", "space_group": "P2_1/c", "property": "altermagnetism and spin splitting", "method": {"name": "r²SCAN", "program": "dft", "known_error": "Its classing of a given order agreed with a second analysis for all 137 antiferromagnets in our tests, so it is as sure as the calculated order and structure."}, "notes": ["In the calculated order, spins are opposed in all of the Ru–Ru pairs at 3.55 Å and in none at 4.54 Å. The real crystal's pattern can be another.", "The remaining notes are on the crystal's structure and ground state.", "r²SCAN can choose the wrong magnetic order, or give one to a crystal that really has none."], "caution": "The crystal's structure or ground state is in some doubt; see the notes after the results.", "structure": {"cell": {"a": 5.458, "b": 4.538, "c": 5.451, "beta": 113.33}, "sites": [["Ga", "2a", 0, 0, 0], ["Ru", "2d", 0.5, 0, 0.5], ["O", "4e", 0.1586, 0.193, 0.3537], ["O", "4e", 0.3502, 0.7015, 0.6594]], "relaxed_in": "r²SCAN", "starting_structure": "a calculated one from the Alexandria database"}, "values": {"is_altermagnet": false, "largest_spin_moment_within_a_sphere_μB": 1.4, "best_other_order_less_best_altermagnet_meV_per_magnetic_atom": -3.1}, "ground_state": {"method": "r²SCAN", "program": "dft", "energy_above_hull_meV_per_atom": 5, "magnetic_order": "antiferromagnetic"}, "notes_on_the_results": {"notes": ["It isn't an altermagnet, since a translation takes one spin's atoms to the other's, which makes the two spins' bands the same at every k-point. Of the orders that were searched, the best altermagnet lies 3.1 meV per Ru higher. That compares the best order of each sort on the structure and k-points of the search's rougher runs, and so leaves out what each gains by relaxing.", "The remaining notes are on the crystal's structure and ground state.", "Without a U, the gap in r²SCAN of a compound with moments on an open d shell can be several times too narrow.", "The ground state leaves out spin–orbit coupling, which is strong on Ru, and can change or remove the moments, and with them the order and any gap."]}}